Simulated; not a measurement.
{"formula": "LaRhC2", "space_group": "Cc", "property": "relaxed structure and formation energy", "method": {"name": "r²SCAN", "program": "dft", "known_error": "On alloys and other crystals with few anions or none in our tests, it missed measured formation enthalpies by 0.05 eV per atom and volumes by 1.5% on average. Its competing phases and elements may have used any of our builds. Put on one zero, their energies agreed within 0.13 meV per atom in nine of ten, but about one magnetic run in fifty ended in another state."}, "notes": ["A learned potential took the relaxation's first steps, and DFT finished it. No distortion of lower symmetry was looked for, except any that an order of spins or orbitals brings, so the crystal may be unstable against one.", "The hull is built from a list of measured and predicted phases of these elements, in the same method. Most of those were relaxed by a learned potential and then loosely by DFT, which in a few left the potential's cell as it was.", "In our tests the cohesive energies of 22 transition metals missed by 0.4 eV per atom on average, and a compound carries its elements' errors in proportion.", "A label such as C1 counts that element's sites, in the structure's order.", "The formation energy is relative to double hcp La, fcc Rh and graphite."], "caution": "Some of these results are doubtful; see the notes after them.", "values": {"formation_energy_eV_per_atom": -0.451, "energy_above_hull_meV_per_atom": 0, "cohesive_energy_eV_per_atom": 6.6, "band_gap_eV": 0.0, "states_at_fermi_level_per_eV_per_atom": 0.07, "unenhanced_sommerfeld_coefficient_mJ_per_K2_per_mol_of_atoms": 0.17, "density_g_per_cm3": 7.27, "volume_Å3_per_atom": 15.18, "magnetic_order": "none", "dimensions_of_bonding": 3, "is_polar": true, "nearest_neighbours_Å": {"C–C": 1.35, "Rh–C": 2.07, "La–C": 2.84}, "neighbours": {"La": "8 C at 2.84 to 2.94 Å and 6 Rh at 3.14 to 3.21 Å", "Rh": "4 C at 2.07 to 2.15 Å and 6 La at 3.14 to 3.21 Å", "C1": "1 C at 1.35 Å, 2 Rh at 2.08 and 2.11 Å and 4 La at 2.87 to 2.92 Å", "C2": "1 C at 1.35 Å, 2 Rh at 2.07 and 2.15 Å and 4 La at 2.84 to 2.94 Å"}, "shortest_distances_of_other_pairs_Å": {"La–La": 3.98, "Rh–Rh": 3.98}, "lowest_mixture_of_other_formulas": [{"formula": "LaC4", "space_group": "C2/m", "share_of_atoms": 0.625, "formation_energy_eV_per_atom": -0.221, "structure_is_from": "our own calculations"}, {"formula": "LaRh2", "space_group": "Fd-3m", "share_of_atoms": 0.375, "formation_energy_eV_per_atom": -0.731, "structure_is_from": "the Materials Project"}], "energy_above_that_mixture_meV_per_atom": -38}, "structure": {"cell": {"a": 5.622, "b": 5.641, "c": 7.835, "beta": 102.23}, "sites": [["La", "4a", 0, 0.0757, 0], ["Rh", "4a", 0.0599, 0.4221, 0.6878], ["C", "4a", 0.3364, 0.177, 0.7747], ["C", "4a", 0.4816, 0.0843, 0.9181]], "relaxed_in": "r²SCAN", "before_relaxation": {"source": "a guess, made by putting other elements into another crystal's structure, and relaxing or resizing it with learned potentials", "space_group": "Cc", "cell": {"a": 5.607, "b": 5.613, "c": 7.826, "beta": 102.77}, "sites": [["La", "4a", 0, 0.0792, 0], ["Rh", "4a", 0.0578, 0.4256, 0.6923], ["C", "4a", 0.3323, 0.1821, 0.7767], ["C", "4a", 0.4782, 0.0889, 0.9214]]}}, "notes_on_the_results": {"notes": ["The states at the Fermi level are averaged over about 0.1 eV. Its bands overlap so little that this average may be what gives it most of them, so they and the Sommerfeld coefficient are only rough.", "Through its 8 C, La shares faces with 4 La, edges with 2 La and 8 Rh, and corners with 8 La. Through its 4 C, Rh shares edges with 8 La, and corners with 4 Rh (Rh–C–Rh 143 to 144°).", "Another structure of this formula, one from the Materials Project in space group P4_1, is level with the crystal, and has nearly the same volume.", "The relaxed crystal is itself among the listed phases, one built by analogy with a form of LaCoC₂.", "No lower state came from starting with parallel spins.", "Any gap is under 0.05 eV, as the valence and conduction bands touch or nearly do.", "Its bands, in r²SCAN, touch or overlap only slightly, and that functional can close a real gap."]}, "run_times": {"relaxation_and_ground_state": ["The learned potential PET-MAD, first guess at the structure, which DFT may not use (8 atoms): 11 s on 4 vCPUs (AMD EPYC).", "r²SCAN single point, 4 runs (8 atoms): from 17 s (300 k-points, light settings) to 42 s (300 k-points, spin-polarised, light settings) on 4 vCPUs (Intel Xeon), summing to 1.9 min.", "r²SCAN single point (8 atoms, 700 k-points): 17 s on 16 vCPUs (Intel Xeon).", "r²SCAN relaxation (8 atoms, 384 k-points, 6 steps): 16 s on 16 vCPUs (Intel Xeon).", "r²SCAN single point with band energies, 2 runs (8 atoms, 392 k-points): 18 s (bands at 479 k-points) and 48 s (bands at 1,771 k-points) on 16 vCPUs (Intel Xeon).", "r²SCAN single point with band energies (8 atoms, 392 k-points, bands at 22 k-points): 37 s on 4 vCPUs (Intel Xeon).", "Together these used 37 vCPU-minutes."]}}